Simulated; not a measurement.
{"formula": "HgS", "space_group": "P3_221", "property": "point defect", "of": {"defect": "Hg vacancy"}, "method": {"name": "HSE06 supercell at one k-point, with the atoms relaxed from where r²SCAN+rVV10 left them after a search in PBEsol, and corrected for its size, with r²SCAN+rVV10's changes of energy in a larger supercell of 144 atoms", "program": "VASP 6.6.1, with our DFT code for the band gap and the permittivities, and pydefect 0.10.1 for the correction", "known_error": "This sort of defect wasn't checked systematically, but donors' levels deeper than 0.1 eV were 0.3 eV from measured ones on average, and anion vacancies' 0.5 eV; those tests had no larger supercell and no relaxation in the hybrid."}, "notes": ["Charges from +4 to −2 were calculated, in a supercell of 54 atoms whose images lie 12.0 Å apart. There, at one mean-value k-point, away from Γ, VASP relaxed 24 defect structures with PBEsol, and then, with r²SCAN+rVV10, the best at each charge that the defect held. A relaxation stops, often at its first step in the second functional, once it is predicted to gain under 4 meV more in the first or 8 meV in the second, and that gain is counted. One that runs out of steps may have up to 50 meV left. The size correction (after Kumagai and Oba) uses a static permittivity of 15 to 21 by axis.", "At a charge of 0 or above, the vacancy's holes can bond the anions around it in many ways. So further starting structures brought those anions together, or moved one towards the empty site. The most promising new structures, if any, were also relaxed in r²SCAN+rVV10, and count where it finds them clearly lower. A still lower one isn't ruled out.", "Only the nearest neighbours are listed, so longer bonds may be left out.", "The remaining notes are on the crystal's structure and ground state.", "The gap in r²SCAN+rVV10 is typically 20 to 30% too narrow, by our tests."], "structure": {"cell": {"a": 4.161, "c": 9.534}, "sites": [["Hg", "3a", 0.2768, 0, "2/3"], ["S", "3b", 0.5076, 0, "1/6"]], "relaxed_in": "r²SCAN+rVV10", "starting_structure": "a measured one from the Crystallography Open Database"}, "values": {"host_band_gap_eV": 2.3, "stable_charges": [2, 0, -2], "transition_levels": [{"charges": "+2/0", "above_valence_band_eV": 0.96, "below_conduction_band_eV": 1.34}, {"charges": "0/-2", "above_valence_band_eV": 1.05, "below_conduction_band_eV": 1.25}]}, "ground_state": {"method": "r²SCAN+rVV10", "program": "our DFT code", "energy_above_hull_meV_per_atom": 0, "magnetic_order": "none"}, "notes_on_the_results": {"notes": ["VASP then relaxed the perfect cell and eight of the defect's structures in HSE06, on the same lattice but without dispersion forces. The perfect cell's atoms moved by up to 0.03 Å, which gained 0.07 eV, and the defect's structures were given the same moves beforehand. The valence-band top is the perfect cell's highest level, moved by r²SCAN's step from its k-point to the true top. The gap of 2.30 eV is HSE06's by our DFT code on r²SCAN's structure, plus the 0.09 eV by which relaxing widened it at the cell's k-point. These values leave out spin–orbit coupling, which narrows the ground state's gap by 0.02 eV.", "A hybrid can put a charge's structures and spins in another order than r²SCAN+rVV10 does, and tends to favour bonds between anions. So any other one that r²SCAN+rVV10 had relaxed was to be repeated too, if by r²SCAN+rVV10's differences of energy it would come within 0.5 eV of being stable in HSE06, or within 0.8 eV where it has more such bonds than r²SCAN+rVV10's choice. That added one relaxation, at a charge of 0, but that changes none of the stable states. These states were compared only in the first supercell.", "With r²SCAN+rVV10, VASP also relaxed the states that are stable or nearly so in a larger supercell, of 144 atoms whose images lie 15.7 Å apart, and corrected them likewise. That changed their energies by +0.25 eV at +2, +0.05 eV at +1, +0.10 eV at 0, +0.17 eV at −1 and −0.09 eV at −2. HSE06 wasn't run in that cell, and its energies at those charges are given the same changes.", "As the Fermi level rises through the gap, the defect's charge goes from +2 to 0, then −2. (+2/0) lies 0.96 eV above the valence-band top and 1.34 eV below the conduction-band bottom. It takes more than one electron at once (negative U), and there the charge +1 lies 0.47 eV higher. (0/−2) lies 1.05 eV above the valence-band top and 1.25 eV below the conduction-band bottom. It takes more than one electron at once (negative U), and there the charge −1 lies 0.52 eV higher.", "Counting from the valence-band top, the study from r²SCAN+rVV10's energies, in HSE06's gap of 2.21 eV on r²SCAN's structure, has (+2/0) at 0.85 eV; (0/−2) at 0.92 eV.", "At a charge of −2, its 2 nearest S (at first 2.37 Å away) move about 0.1 Å outwards. At a charge of 0, one S atom nearby moves 1.5 Å towards the site, and then has 1 S at 2.03 Å and 1 Hg at 2.45 Å, while one other S atom moves 1.3 Å towards the site. At a charge of +2, one S atom nearby moves 2.3 Å, into the empty site, and then has 2 S at 2.00 to 2.10 Å.", "At a charge of +4 it can rearrange, but the best such structure that was found misses being stable by 0.21 eV where it comes nearest: one S atom nearby moves 2.8 Å, into the empty site, and then has 3 S at 1.95 to 2.16 Å.", "The defect's own relaxation in HSE06 gained 0.73 eV at +4, 0.03 eV at +2, 0.04 eV at +1, 0.03 eV at 0, 0.01 eV at −1 and 0.01 eV at −2.", "No figures are given for its capture of a hole at a charge of +1, since the larger supercell changed the energies of the two charges very unequally, but the atoms' relaxation between them was calculated only in the smaller one.", "These further numbers aren't settled. A state at a charge of +3 isn't counted, since a carrier is held only weakly or loosely, and a distortion that wasn't calculated might trap it. If it is counted, then by HSE06's own states, at +4, +3, +2, +1, 0, −1 and −2, the uncounted state at a charge of +3 misses being stable by 0.03 eV."]}, "run_times": {"this_property": ["Our DFT code, r²SCAN single point, 2 runs (6 atoms): 6 s (72 k-points) and 11 s (300 k-points) on 4 vCPUs (AMD EPYC).", "Our DFT code, r²SCAN single point with band energies, 4 runs (6 atoms): from 6 s (72 k-points, bands at 12 k-points) to 11 s (72 k-points, bands at 69 k-points) on 4 vCPUs (AMD EPYC), summing to 30 s.", "Our DFT code, HSE06 single point with band energies (6 atoms, 72 k-points, bands at 2 k-points): 20 s on 16 vCPUs (AMD EPYC).", "Our DFT code, r²SCAN DFPT Γ-point phonons, permittivity and Born charges with their ground state (6 atoms, 144 k-points, further k-points of its own for the field's response): 19 s on 16 vCPUs (AMD EPYC).", "pydefect, finite-size charge corrections, 44 runs: 2 to 5 s each on 4 vCPUs, summing to 2.0 min.", "Its runs, timed or not, include those on the perfect crystal, and the semilocal search for the defect's structures."]}}